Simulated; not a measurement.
{"formula": "CsAgCl2", "space_group": "Cmcm", "property": "point defect", "of": {"defect": "interstitial Ag"}, "method": {"name": "r²SCAN+rVV10 supercell at one k-point, searched from several starting structures in PBEsol, corrected for its size, and set against HSE06's band edges", "program": "VASP 6.6.1, with our DFT code for the band edges and the permittivity, and pydefect 0.10.1 for the correction"}, "notes": ["Charges from +3 to −1 were calculated, in a supercell of 48 atoms whose images lie 11.2 Å apart. There, at one mean-value k-point, away from Γ, VASP relaxed eleven defect structures with PBEsol, and then, with r²SCAN+rVV10, the best at each charge that the defect held. A relaxation stops, often at its first step in the second functional, once it is predicted to gain under 4 meV more in the first or 8 meV in the second, and that gain is counted. One that runs out of steps may have up to 50 meV left. The size correction (after Kumagai and Oba) uses a static permittivity of 6.0 to 9.3 by axis.", "Each charge's spin was chosen at a k-point that splits degenerate levels, and in PBEsol unless another came close there, so a higher one may be the true one. Only its likeliest places were calculated, so a lower one may have been missed. Only the nearest neighbours are listed, so longer bonds may be left out.", "The remaining notes are on the crystal's structure and ground state.", "r²SCAN+rVV10 puts Cu's and Ag's filled d levels too high, so such a compound's gap is typically 1 to 2 eV too narrow, and can close."], "caution": "Some of these results are doubtful; see the notes after them.", "structure": {"cell": {"a": 4.348, "b": 19.109, "c": 5.576}, "sites": [["Cs", "4c", 0, 0.0838, 0.25], ["Ag", "4c", 0, 0.3007, 0.25], ["Cl", "4c", 0, 0.4325, 0.25], ["Cl", "4c", 0, 0.724, 0.25]], "relaxed_in": "r²SCAN+rVV10", "starting_structure": "a measured one from the Crystallography Open Database"}, "values": {"stable_charges": null, "transition_levels": null, "formation_energy_with_fermi_level_at_valence_band_top_eV": null, "formation_energy_with_fermi_level_in_mid_gap_eV": null}, "ground_state": {"method": "r²SCAN+rVV10", "program": "our DFT code", "energy_above_hull_meV_per_atom": 0, "magnetic_order": "none"}, "notes_on_the_results": {"notes": ["The band edges are HSE06's, by our DFT code, 3.8 eV apart. Aligned by the mean electrostatic potential, HSE06's valence-band top lies 0.69 eV below r²SCAN+rVV10's, and its conduction-band bottom 0.35 eV above r²SCAN+rVV10's, whose gap is 2.76 eV with the supercell's settings. Unless it is said below, a deep level stays put while those edges move, so its depth changes by that edge's shift.", "The defect's levels aren't settled, since at a charge of −1 the whole cell rearranged. Started from the same rearrangement, the perfect supercell gains nothing that matters in PBEsol, so the rearrangement is the defect's own, and reaches too far for this cell.", "The study goes on without counting those runs of the defect, so none of the numbers below is settled. That leaves no calculated state at a charge of −1, though one there may be stable. It may lie far lower, so any formation energy below may be far too high, and any charge beyond those that were calculated is a guess. As the Fermi level rises through the gap, the defect's charge goes from +1 to 0. (+1/0) lies 2.94 eV above the valence-band top and 0.85 eV below the conduction-band bottom.", "At a charge of +1, it has 3 Cl at 2.51 to 2.58 Å and 2 Ag at 2.76 Å. At a charge of 0, with one unpaired electron and 30% of the atoms' spin on one Ag, it has 2 Cl at 2.61 Å and 2 Ag at 2.68 Å.", "Formation energy, not settled: 1.52 eV with the Fermi level in mid-gap (−0.38 eV at the valence-band top and 2.56 eV at the conduction-band bottom), under the conditions of growth that favour the defect most, with a chemical potential, counted from the element at 0 K, of 0.00 eV for Ag, in equilibrium with elemental Ag. Under the conditions that favour it least, it costs 0.19 eV more. Where the energy is below zero, the defect would form until it had moved the Fermi level.", "At a charge of 0 the defect can capture a hole from the valence-band top, which frees 2.94 eV. Its luminescence isn't settled, since its levels aren't, so these numbers are only for information. The atoms then move, by 8.4 amu^½ Å in mass-weighted distance, and give 0.93 eV to phonons, so the emission peaks at 2.01 eV. Of that relaxation, 0.30 eV is the correction for the cell's size, mostly for the ions' polarisation beyond it. The motion and its forces are only those within the cell. By the forces that set off that motion, the phonons' mean energy is 20 meV, and so the Huang–Rhys factor is 47. That makes the band 0.32 eV wide at half its height in the cold, and 0.53 eV at 300 K. The two states' parabolas cross 1.1 eV up, which is the classical barrier to capture without light. Any error in HSE06's gap passes into these energies.", "At a charge of −1 at least one starting structure didn't settle, or rearranged the whole cell, and is left out. Where Ag has a partly filled d or f shell, its levels are less sure, since r²SCAN misplaces such a shell.", "These further numbers aren't settled. A state at a charge of −1 isn't counted, since the whole cell rearranged. If it is counted, then by r²SCAN+rVV10's own states, at +3, +2, +1, 0 and −1, (+1/−1) lies 1.06 eV below the conduction-band bottom."], "on_the_method": {"known_error": "This sort of defect wasn't checked systematically, but donors' levels deeper than 0.1 eV were 0.4 eV from measured ones on average, and anion vacancies' 0.6 eV; formation energies were 0.5 eV off for Schottky and Frenkel pairs, nearly all in halides, and a like calculation of neutral oxygen vacancies was 0.8 eV off."}}, "run_times": {"this_property": ["Our DFT code, r²SCAN single point, 2 runs (8 atoms): 7 s (40 k-points) and 11 s (160 k-points) on 4 vCPUs (AMD EPYC).", "Our DFT code, r²SCAN single point with band energies, 4 runs (8 atoms, 40 k-points): from 6 s (bands at 10 k-points) to 14 s (bands at 76 k-points) on 4 vCPUs (AMD EPYC), summing to 37 s.", "Our DFT code, HSE06 single point with band energies (8 atoms, 48 k-points, bands at 1 k-point): 39 s on 16 vCPUs (Intel Xeon).", "Our DFT code, r²SCAN single point with band energies (8 atoms, 100 k-points, bands at 4 k-points): 12 s on 4 vCPUs (Intel Xeon).", "Our DFT code, r²SCAN DFPT Γ-point phonons, permittivity and Born charges with their ground state (8 atoms, 40 k-points, further k-points of its own for the field's response): 38 s on 16 vCPUs (Intel Xeon).", "pydefect, finite-size charge corrections, 16 runs: 2 to 3 s each on 4 vCPUs, summing to 40 s.", "Its runs, timed or not, include those on the perfect crystal, and any on an element, but not those behind its hull of competing phases."]}}